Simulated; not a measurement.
{"material": "amorphous Hf₀.₇Ta₀.₃O₁.₈₄N₀.₂ on GaN", "family": "amorphous insulators on GaN and silicon carbide", "design": {"channel": "GaN", "host": "Hf", "guest": "Ta", "share": 0.3, "nitrogen": 0.1}, "what": "one periodic stack of amorphous Hf₀.₇Ta₀.₃O₁.₈₄N₀.₂ and GaN(0001), with two interfaces", "formula": "Ga120Hf24Ta10H18N128O70", "method": "Quenched from the melt with the learned potential PET-MAD, and partly relaxed in r²SCAN with the channel's inner planes held. The barriers use this stack's line-up, HSE06 edges for the channel, and dielectric-dependent PBE0 edges for the vibrating glass. The channel is two mirrored halves, whose backs are capped with hydrogen and face each other across a gap.", "check_against_measurements": {"summary": "Barriers for holes were compared with 18 photoemission values from three groups, mostly of simple oxides on GaN. A change of insulator within one group's values was 0.63 eV off, against 1.03 eV for predicting no change, but among the metal oxides alone it was hardly better than predicting no change. Barriers for electrons failed the same check (1.6 eV off, no better than no change), and oxynitrides, the interface's own dipole and the other properties are unchecked.", "properties": {"barrier for holes": {"bar": "missed, with an error in a change of 0.63 eV, where 0.5 was allowed and predicting no change gives 1.03", "least_change_taken_as_resolved": "0.65 eV"}}, "failed": {"barrier for electrons": "an error in a change of 1.63 eV, against a bar of 0.50 and 1.60 for predicting no change"}}, "known_limit": "Against 12 measured cases on GaN and SiC, ten of this method's conduction edges were within about 0.8 eV, as often high as low. MgO's was about 3 eV too low, and that of an oxide of Al and Ti 1.5 eV too high. So a change in the barrier for electrons between insulators was no better than predicting none.", "caveats": ["By our own rule, a cell is partly crystallised if its cations' strongest Bragg peak is over half a perfect crystal's. Glassy ones have 0.15 to 0.4 of it, and some lie between.", "The hybrid's gaps of these glasses can miss those of real films by about 2 eV either way. Silica's is 9.9 eV against a measured 8.9 (Afanas'ev and Stesmans, 2000), and MgO's barriers on GaN are 2.3 eV for holes and 0.1 for electrons, against a measured 1.2 and 2.8 (Supardan and colleagues, 2019)."], "against_photoemission": "This very pair wasn't compared. In the check's HfO₂ on GaN, the barrier for holes is 0.31 eV above the median of 2 series of measurements (whose values span 1.3 eV). Nitrogen moves the valence edge, and this design may miss by another amount.", "quench_ps": 13.8, "partly_crystallised": false, "strongest_bragg_peak_of_the_cations": 0.288, "barriers_ev": {"electrons": 1.213, "holes": 0.848}, "r2scan_gap_at_one_k_point_ev": 2.372, "largest_force_left_ev_angstrom": 0.105, "structure_from_learned_potential": {"lattice_angstrom": [[9.567, 5.524, 0.0], [-9.567, 5.524, 0.0], [0.0, 0.0, 44.335]], "sites_fractional": [["Ga", 0.9932, 0.5008, 0.6321], ["Ga", 0.1608, 0.83, 0.6326], ["Ga", 0.9956, 0.0007, 0.6328], ["Ga", 0.1665, 0.3345, 0.6317], ["Ga", 0.3252, 0.6626, 0.632], ["Ga", 0.3268, 0.1649, 0.6344], ["Ga", 0.5009, 0.5048, 0.6355], ["Ga", 0.6642, 0.8359, 0.6323], ["Ga", 0.4942, 0.001, 0.6358], ["Ga", 0.6627, 0.3314, 0.6338], ["Ga", 0.8268, 0.6672, 0.632], ["Ga", 0.8277, 0.1635, 0.6313], ["N", 0.1604, 0.6647, 0.6176], ["N", 0.3295, 0.9985, 0.6192], ["N", 0.164, 0.167, 0.6181], ["N", 0.3325, 0.4998, 0.6182], ["N", 0.4928, 0.834, 0.6202], ["N", 0.4962, 0.3333, 0.6206], ["N", 0.6625, 0.6684, 0.6175], ["N", 0.8303, 0.0007, 0.6171], ["N", 0.6603, 0.1638, 0.6192], ["N", 0.8262, 0.4984, 0.6181], ["N", 0.9962, 0.8336, 0.619], ["N", 0.9965, 0.3339, 0.6192], ["Ga", 0.166, 0.6666, 0.5739], ["Ga", 0.3334, 1.0, 0.575], ["Ga", 0.1667, 0.1665, 0.5743], ["Ga", 0.334, 0.4999, 0.5744], ["Ga", 0.4991, 0.834, 0.5751], ["Ga", 0.4993, 0.3336, 0.5755], ["Ga", 0.6657, 0.6665, 0.5742], ["Ga", 0.8331, 0.9998, 0.5738], ["Ga", 0.6651, 0.166, 0.5746], ["Ga", 0.8322, 0.4997, 0.5742], ["Ga", 0.9996, 0.8335, 0.5745], ["Ga", 0.9998, 0.3335, 0.5744], ["N", 0.0, 0.5, 0.5598], ["N", 0.1667, 0.8333, 0.5598], ["N", 0.0, 0.0, 0.5598], ["N", 0.1667, 0.3333, 0.5598], ["N", 0.3333, 0.6667, 0.5598], ["N", 0.3333, 0.1667, 0.5598], ["N", 0.5, 0.5, 0.5598], ["N", 0.6667, 0.8333, 0.5598], ["N", 0.5, 0.0, 0.5598], ["N", 0.6667, 0.3333, 0.5598], ["N", 0.8333, 0.6667, 0.5598], ["N", 0.8333, 0.1667, 0.5598], ["Ga", 0.0, 0.5, 0.5157], ["Ga", 0.1667, 0.8333, 0.5157], ["Ga", 0.0, 0.0, 0.5157], ["Ga", 0.1667, 0.3333, 0.5157], ["Ga", 0.3333, 0.6667, 0.5157], ["Ga", 0.3333, 0.1667, 0.5157], ["Ga", 0.5, 0.5, 0.5157], ["Ga", 0.6667, 0.8333, 0.5157], ["Ga", 0.5, 0.0, 0.5157], ["Ga", 0.6667, 0.3333, 0.5157], ["Ga", 0.8333, 0.6667, 0.5157], ["Ga", 0.8333, 0.1667, 0.5157], ["N", 0.1667, 0.6667, 0.5013], ["N", 0.3333, 1.0, 0.5013], ["N", 0.1667, 0.1667, 0.5013], ["N", 0.3333, 0.5, 0.5013], ["N", 0.5, 0.8333, 0.5013], ["N", 0.5, 0.3333, 0.5013], ["N", 0.6667, 0.6667, 0.5013], ["N", 0.8333, 1.0, 0.5013], ["N", 0.6667, 0.1667, 0.5013], ["N", 0.8333, 0.5, 0.5013], ["N", 0.0, 0.8333, 0.5013], ["N", 1.0, 0.3333, 0.5013], ["Ga", 0.1667, 0.6667, 0.4571], ["Ga", 0.3333, 1.0, 0.4571], ["Ga", 0.1667, 0.1667, 0.4571], ["Ga", 0.3333, 0.5, 0.4571], ["Ga", 0.5, 0.8333, 0.4571], ["Ga", 0.5, 0.3333, 0.4571], ["Ga", 0.6667, 0.6667, 0.4571], ["Ga", 0.8333, 1.0, 0.4571], ["Ga", 0.6667, 0.1667, 0.4571], ["Ga", 0.8333, 0.5, 0.4571], ["Ga", 0.0, 0.8333, 0.4571], ["Ga", 1.0, 0.3333, 0.4571], ["N", 0.0, 0.5, 0.4427], ["N", 0.1667, 0.8333, 0.4427], ["N", 0.0, 0.0, 0.4427], ["N", 0.1667, 0.3333, 0.4427], ["N", 0.3333, 0.6667, 0.4427], ["N", 0.3333, 0.1667, 0.4427], ["N", 0.5, 0.5, 0.4427], ["N", 0.6667, 0.8333, 0.4427], ["N", 0.5, 0.0, 0.4427], ["N", 0.6667, 0.3333, 0.4427], ["N", 0.8333, 0.6667, 0.4427], ["N", 0.8333, 0.1667, 0.4427], ["Ga", 0.0, 0.5, 0.3985], ["Ga", 0.1667, 0.8333, 0.3985], ["Ga", 0.0, 0.0, 0.3985], ["Ga", 0.1667, 0.3333, 0.3985], ["Ga", 0.3333, 0.6667, 0.3985], ["Ga", 0.3333, 0.1667, 0.3985], ["Ga", 0.5, 0.5, 0.3985], ["Ga", 0.6667, 0.8333, 0.3985], ["Ga", 0.5, 0.0, 0.3985], ["Ga", 0.6667, 0.3333, 0.3985], ["Ga", 0.8333, 0.6667, 0.3985], ["Ga", 0.8333, 0.1667, 0.3985], ["N", 0.1667, 0.6667, 0.3841], ["N", 0.3333, 1.0, 0.3841], ["N", 0.1667, 0.1667, 0.3841], ["N", 0.3333, 0.5, 0.3841], ["N", 0.5, 0.8333, 0.3841], ["N", 0.5, 0.3333, 0.3841], ["N", 0.6667, 0.6667, 0.3841], ["N", 0.8333, 1.0, 0.3841], ["N", 0.6667, 0.1667, 0.3841], ["N", 0.8333, 0.5, 0.3841], ["N", 0.0, 0.8333, 0.3841], ["N", 1.0, 0.3333, 0.3841], ["H", 0.3333, 1.0, 0.3611], ["H", 0.1667, 0.1667, 0.3611], ["H", 0.3333, 0.5, 0.3611], ["H", 0.5, 0.8333, 0.3611], ["H", 0.6667, 0.6667, 0.3611], ["H", 0.6667, 0.1667, 0.3611], ["H", 0.8333, 0.5, 0.3611], ["H", 0.0, 0.8333, 0.3611], ["H", 1.0, 0.3333, 0.3611], ["Ga", 0.004, 0.5063, 0.0027], ["Ga", 0.1738, 0.8325, 0.0007], ["Ga", 0.0039, 0.9961, 0.9987], ["Ga", 0.1683, 0.3338, 0.0009], ["Ga", 0.3344, 0.6657, 0.0001], ["Ga", 0.3314, 0.1639, 0.9983], ["Ga", 0.4958, 0.4952, 0.9992], ["Ga", 0.664, 0.8266, 0.0003], ["Ga", 0.5037, 0.0059, 0.0012], ["Ga", 0.6735, 0.3356, 0.999], ["Ga", 0.8273, 0.6643, 0.0002], ["Ga", 0.8327, 0.1632, 0.9998], ["N", 0.1721, 0.6688, 0.0161], ["N", 0.3354, 0.0033, 0.015], ["N", 0.1664, 0.1657, 0.0141], ["N", 0.3341, 0.5, 0.0149], ["N", 0.5016, 0.835, 0.0139], ["N", 0.5016, 0.3299, 0.0123], ["N", 0.6611, 0.6608, 0.015], ["N", 0.8347, 0.9961, 0.0136], ["N", 0.6712, 0.1697, 0.0147], ["N", 0.8343, 0.5018, 0.0151], ["N", 0.001, 0.8278, 0.0135], ["N", 0.9991, 0.3329, 0.0134], ["Ga", 0.1681, 0.6677, 0.0594], ["Ga", 0.3336, 0.001, 0.0587], ["Ga", 0.1667, 0.1661, 0.0582], ["Ga", 0.3339, 0.5004, 0.0587], ["Ga", 0.5002, 0.8335, 0.0583], ["Ga", 0.5002, 0.3326, 0.0576], ["Ga", 0.6658, 0.6657, 0.0588], ["Ga", 0.8338, 0.9993, 0.058], ["Ga", 0.6676, 0.1675, 0.0586], ["Ga", 0.833, 0.5002, 0.0588], ["Ga", 0.0001, 0.8324, 0.0581], ["Ga", 0.9998, 0.3328, 0.0584], ["N", 0.0, 0.5, 0.073], ["N", 0.1667, 0.8333, 0.073], ["N", 0.0, 0.0, 0.073], ["N", 0.1667, 0.3333, 0.073], ["N", 0.3333, 0.6667, 0.073], ["N", 0.3333, 0.1667, 0.073], ["N", 0.5, 0.5, 0.073], ["N", 0.6667, 0.8333, 0.073], ["N", 0.5, 0.0, 0.073], ["N", 0.6667, 0.3333, 0.073], ["N", 0.8333, 0.6667, 0.073], ["N", 0.8333, 0.1667, 0.073], ["Ga", 0.0, 0.5, 0.1172], ["Ga", 0.1667, 0.8333, 0.1172], ["Ga", 0.0, 0.0, 0.1172], ["Ga", 0.1667, 0.3333, 0.1172], ["Ga", 0.3333, 0.6667, 0.1172], ["Ga", 0.3333, 0.1667, 0.1172], ["Ga", 0.5, 0.5, 0.1172], ["Ga", 0.6667, 0.8333, 0.1172], ["Ga", 0.5, 0.0, 0.1172], ["Ga", 0.6667, 0.3333, 0.1172], ["Ga", 0.8333, 0.6667, 0.1172], ["Ga", 0.8333, 0.1667, 0.1172], ["N", 0.1667, 0.6667, 0.1316], ["N", 0.3333, 1.0, 0.1316], ["N", 0.1667, 0.1667, 0.1316], ["N", 0.3333, 0.5, 0.1316], ["N", 0.5, 0.8333, 0.1316], ["N", 0.5, 0.3333, 0.1316], ["N", 0.6667, 0.6667, 0.1316], ["N", 0.8333, 1.0, 0.1316], ["N", 0.6667, 0.1667, 0.1316], ["N", 0.8333, 0.5, 0.1316], ["N", 0.0, 0.8333, 0.1316], ["N", 1.0, 0.3333, 0.1316], ["Ga", 0.1667, 0.6667, 0.1757], ["Ga", 0.3333, 1.0, 0.1757], ["Ga", 0.1667, 0.1667, 0.1757], ["Ga", 0.3333, 0.5, 0.1757], ["Ga", 0.5, 0.8333, 0.1757], ["Ga", 0.5, 0.3333, 0.1757], ["Ga", 0.6667, 0.6667, 0.1757], ["Ga", 0.8333, 1.0, 0.1757], ["Ga", 0.6667, 0.1667, 0.1757], ["Ga", 0.8333, 0.5, 0.1757], ["Ga", 0.0, 0.8333, 0.1757], ["Ga", 1.0, 0.3333, 0.1757], ["N", 0.0, 0.5, 0.1902], ["N", 0.1667, 0.8333, 0.1902], ["N", 0.0, 0.0, 0.1902], ["N", 0.1667, 0.3333, 0.1902], ["N", 0.3333, 0.6667, 0.1902], ["N", 0.3333, 0.1667, 0.1902], ["N", 0.5, 0.5, 0.1902], ["N", 0.6667, 0.8333, 0.1902], ["N", 0.5, 0.0, 0.1902], ["N", 0.6667, 0.3333, 0.1902], ["N", 0.8333, 0.6667, 0.1902], ["N", 0.8333, 0.1667, 0.1902], ["Ga", 0.0, 0.5, 0.2343], ["Ga", 0.1667, 0.8333, 0.2343], ["Ga", 0.0, 0.0, 0.2343], ["Ga", 0.1667, 0.3333, 0.2343], ["Ga", 0.3333, 0.6667, 0.2343], ["Ga", 0.3333, 0.1667, 0.2343], ["Ga", 0.5, 0.5, 0.2343], ["Ga", 0.6667, 0.8333, 0.2343], ["Ga", 0.5, 0.0, 0.2343], ["Ga", 0.6667, 0.3333, 0.2343], ["Ga", 0.8333, 0.6667, 0.2343], ["Ga", 0.8333, 0.1667, 0.2343], ["N", 0.1667, 0.6667, 0.2488], ["N", 0.3333, 1.0, 0.2488], ["N", 0.1667, 0.1667, 0.2488], ["N", 0.3333, 0.5, 0.2488], ["N", 0.5, 0.8333, 0.2488], ["N", 0.5, 0.3333, 0.2488], ["N", 0.6667, 0.6667, 0.2488], ["N", 0.8333, 1.0, 0.2488], ["N", 0.6667, 0.1667, 0.2488], ["N", 0.8333, 0.5, 0.2488], ["N", 0.0, 0.8333, 0.2488], ["N", 1.0, 0.3333, 0.2488], ["H", 0.3333, 1.0, 0.2718], ["H", 0.1667, 0.1667, 0.2718], ["H", 0.3333, 0.5, 0.2718], ["H", 0.5, 0.8333, 0.2718], ["H", 0.6667, 0.6667, 0.2718], ["H", 0.6667, 0.1667, 0.2718], ["H", 0.8333, 0.5, 0.2718], ["H", 0.0, 0.8333, 0.2718], ["H", 1.0, 0.3333, 0.2718], ["O", 0.2749, 0.6197, 0.6728], ["Ta", 0.9244, 0.7761, 0.873], ["O", 0.6795, 0.8565, 0.6729], ["Hf", 0.6612, 0.7121, 0.6998], ["O", 0.7077, 0.3231, 0.7334], ["Hf", 0.3356, 0.4984, 0.7007], ["O", 0.6714, 0.0276, 0.8552], ["O", 0.1762, 0.1166, 0.9022], ["O", 0.4741, 0.7671, 0.789], ["O", 0.0311, 0.5531, 0.9617], ["O", 0.9748, 0.5744, 0.7288], ["O", 0.7763, 0.7974, 0.9015], ["Ta", 0.1867, 0.2585, 0.7642], ["O", 0.5225, 0.7034, 0.9074], ["O", 0.0454, 0.1319, 0.736], ["O", 0.9536, 0.2727, 0.8443], ["Ta", 0.247, 0.7455, 0.8702], ["Ta", 0.1458, 0.637, 0.7014], ["O", 0.7321, 0.5223, 0.9017], ["O", 0.7925, 0.8828, 0.7353], ["O", 0.3275, 0.672, 0.9586], ["O", 0.5413, 0.3319, 0.7904], ["N", 0.0029, 0.9754, 0.9561], ["O", 0.1732, 0.5122, 0.7241], ["O", 0.2776, 0.4087, 0.7944], ["O", 0.3009, 0.8031, 0.7186], ["O", 0.9977, 0.7616, 0.9133], ["O", 0.5468, 0.0824, 0.8105], ["Hf", 0.1165, 0.4648, 0.9314], ["O", 0.6492, 0.7966, 0.8438], ["O", 0.7523, 0.6222, 0.7286], ["N", 0.7878, 0.2509, 0.7881], ["O", 0.8894, 0.2428, 0.7299], ["O", 0.4719, 0.4748, 0.9573], ["O", 0.4306, 0.2302, 0.8558], ["Hf", 0.8379, 0.0661, 0.7618], ["O", 0.7048, 0.2475, 0.8828], ["O", 0.191, 0.2775, 0.8424], ["O", 0.3013, 0.129, 0.675], ["O", 0.497, 0.0317, 0.6798], ["O", 0.0203, 0.2419, 0.7829], ["Hf", 0.3882, 0.8491, 0.9355], ["Ta", 0.9079, 0.3992, 0.7624], ["O", 0.7379, 0.9736, 0.8016], ["O", 0.3081, 0.3565, 0.7332], ["O", 0.9805, 0.5252, 0.674], ["O", 0.2888, 0.8959, 0.902], ["Ta", 0.6932, 0.513, 0.8092], ["O", 0.5984, 0.9689, 0.9144], ["Hf", 0.8865, 0.7835, 0.7555], ["Ta", 0.6435, 0.8663, 0.8839], ["Hf", 0.5852, 0.1822, 0.7701], ["O", 0.4836, 0.6828, 0.7242], ["O", 0.1833, 0.3565, 0.9589], ["Ta", 0.8144, 0.8571, 0.8172], ["O", 0.2963, 0.1539, 0.9562], ["O", 0.2508, 0.1529, 0.7868], ["O", 0.1521, 0.3345, 0.9033], ["Hf", 0.6169, 0.6085, 0.9269], ["O", 0.3107, 0.8506, 0.8306], ["N", 0.743, 0.6979, 0.7904], ["N", 0.6219, 0.0287, 0.7433], ["O", 0.7798, 0.6226, 0.9589], ["Hf", 0.8058, 0.5089, 0.7003], ["N", 0.1845, 0.5728, 0.8425], ["O", 0.7118, 0.3893, 0.8408], ["N", 0.506, 0.5366, 0.6772], ["O", 0.5133, 0.0251, 0.9596], ["O", 0.3935, 0.0789, 0.7432], ["Hf", 0.4554, 0.8234, 0.7484], ["O", 0.5247, 0.2205, 0.9163], ["Hf", 0.1532, 0.9584, 0.9318], ["O", 0.6877, 0.3283, 0.6762], ["O", 0.7276, 0.3484, 0.958], ["Hf", 0.001, 0.1771, 0.6949], ["Hf", 0.8349, 0.972, 0.9395], ["O", 0.2125, 0.6327, 0.9057], ["Hf", 0.8714, 0.5347, 0.935], ["N", 0.0728, 0.5014, 0.7876], ["Hf", 0.6879, 0.1844, 0.9278], ["Hf", 0.2982, 0.9868, 0.7001], ["Hf", 0.3023, 0.3063, 0.9292], ["Hf", 0.1441, 0.6984, 0.8064], ["O", 0.4458, 0.8061, 0.8676], ["O", 0.6729, 0.8029, 0.9584], ["O", 0.828, 0.5065, 0.782], ["Ta", 0.5817, 0.3346, 0.8823], ["O", 0.827, 0.1651, 0.6743], ["O", 0.916, 0.3824, 0.9185], ["O", 0.5302, 0.4932, 0.8305], ["O", 0.815, 0.132, 0.9575], ["O", 0.8585, 0.0549, 0.8973], ["O", 0.1692, 0.8145, 0.6745], ["Hf", 0.05, 0.1608, 0.875], ["Hf", 0.747, 0.2174, 0.8373], ["O", 0.9435, 0.9627, 0.7837], ["O", 0.2836, 0.8243, 0.7742], ["Hf", 0.3749, 0.3098, 0.8218], ["O", 0.9902, 0.0245, 0.6733], ["N", 0.9626, 0.9445, 0.8531], ["Ta", 0.1207, 0.407, 0.8204], ["O", 0.1663, 0.3334, 0.6749], ["O", 0.8037, 0.6648, 0.8429], ["O", 0.0715, 0.7395, 0.8564], ["O", 0.1105, 0.909, 0.7321], ["Hf", 0.215, 0.9606, 0.769], ["O", 0.4706, 0.4224, 0.9016], ["Hf", 0.5191, 0.8915, 0.8238], ["O", 0.2252, 0.8623, 0.9596], ["O", 0.8047, 0.6561, 0.6736], ["O", 0.044, 0.7939, 0.7895], ["Hf", 0.6829, 0.1622, 0.7033]]}, "structure_after_r2scan": {"lattice_angstrom": [[9.567, 5.524, 0.0], [-9.567, 5.524, 0.0], [0.0, 0.0, 44.335]], "sites_fractional": [["Ga", 0.9959, 0.503, 0.6323], ["Ga", 0.1636, 0.8317, 0.6327], ["Ga", 0.9979, 0.0015, 0.6326], ["Ga", 0.1685, 0.3355, 0.6321], ["Ga", 0.3272, 0.6637, 0.6321], ["Ga", 0.3297, 0.1666, 0.6342], ["Ga", 0.5036, 0.5064, 0.6356], ["Ga", 0.6668, 0.837, 0.6321], ["Ga", 0.4972, 0.0028, 0.6357], ["Ga", 0.6659, 0.3331, 0.634], ["Ga", 0.8286, 0.6677, 0.6321], ["Ga", 0.8305, 0.1648, 0.6314], ["N", 0.1628, 0.6662, 0.6176], ["N", 0.3321, 0.9999, 0.6191], ["N", 0.1663, 0.1685, 0.6181], ["N", 0.3342, 0.5007, 0.6184], ["N", 0.495, 0.8351, 0.6202], ["N", 0.4994, 0.3348, 0.6205], ["N", 0.665, 0.6697, 0.6175], ["N", 0.833, 0.0023, 0.617], ["N", 0.6633, 0.1655, 0.6191], ["N", 0.829, 0.4998, 0.6181], ["N", 0.9984, 0.8343, 0.619], ["N", 0.9991, 0.3357, 0.6194], ["Ga", 0.1662, 0.6668, 0.574], ["Ga", 0.3337, 0.0002, 0.575], ["Ga", 0.167, 0.1669, 0.5744], ["Ga", 0.3342, 0.5001, 0.5745], ["Ga", 0.4993, 0.8342, 0.5751], ["Ga", 0.4999, 0.334, 0.5756], ["Ga", 0.666, 0.6666, 0.5742], ["Ga", 0.8335, 0.0, 0.5738], ["Ga", 0.6655, 0.1663, 0.5747], ["Ga", 0.8324, 0.4998, 0.5743], ["Ga", 0.9998, 0.8335, 0.5746], ["Ga", 0.0003, 0.3339, 0.5746], ["N", 0.0, 0.5, 0.5598], ["N", 0.1667, 0.8333, 0.5598], ["N", 0.0, 0.0, 0.5598], ["N", 0.1667, 0.3333, 0.5598], ["N", 0.3333, 0.6667, 0.5598], ["N", 0.3333, 0.1667, 0.5598], ["N", 0.5, 0.5, 0.5598], ["N", 0.6667, 0.8333, 0.5598], ["N", 0.5, 0.0, 0.5598], ["N", 0.6667, 0.3333, 0.5598], ["N", 0.8333, 0.6667, 0.5598], ["N", 0.8333, 0.1667, 0.5598], ["Ga", 0.0, 0.5, 0.5157], ["Ga", 0.1667, 0.8333, 0.5157], ["Ga", 0.0, 0.0, 0.5157], ["Ga", 0.1667, 0.3333, 0.5157], ["Ga", 0.3333, 0.6667, 0.5157], ["Ga", 0.3333, 0.1667, 0.5157], ["Ga", 0.5, 0.5, 0.5157], ["Ga", 0.6667, 0.8333, 0.5157], ["Ga", 0.5, 0.0, 0.5157], ["Ga", 0.6667, 0.3333, 0.5157], ["Ga", 0.8333, 0.6667, 0.5157], ["Ga", 0.8333, 0.1667, 0.5157], ["N", 0.1667, 0.6667, 0.5013], ["N", 0.3333, 1.0, 0.5013], ["N", 0.1667, 0.1667, 0.5013], ["N", 0.3333, 0.5, 0.5013], ["N", 0.5, 0.8333, 0.5013], ["N", 0.5, 0.3333, 0.5013], ["N", 0.6667, 0.6667, 0.5013], ["N", 0.8333, 1.0, 0.5013], ["N", 0.6667, 0.1667, 0.5013], ["N", 0.8333, 0.5, 0.5013], ["N", 0.0, 0.8333, 0.5013], ["N", 1.0, 0.3333, 0.5013], ["Ga", 0.1667, 0.6667, 0.4571], ["Ga", 0.3333, 1.0, 0.4571], ["Ga", 0.1667, 0.1667, 0.4571], ["Ga", 0.3333, 0.5, 0.4571], ["Ga", 0.5, 0.8333, 0.4571], ["Ga", 0.5, 0.3333, 0.4571], ["Ga", 0.6667, 0.6667, 0.4571], ["Ga", 0.8333, 1.0, 0.4571], ["Ga", 0.6667, 0.1667, 0.4571], ["Ga", 0.8333, 0.5, 0.4571], ["Ga", 0.0, 0.8333, 0.4571], ["Ga", 1.0, 0.3333, 0.4571], ["N", 0.0, 0.5, 0.4427], ["N", 0.1667, 0.8333, 0.4427], ["N", 0.0, 0.0, 0.4427], ["N", 0.1667, 0.3333, 0.4427], ["N", 0.3333, 0.6667, 0.4427], ["N", 0.3333, 0.1667, 0.4427], ["N", 0.5, 0.5, 0.4427], ["N", 0.6667, 0.8333, 0.4427], ["N", 0.5, 0.0, 0.4427], ["N", 0.6667, 0.3333, 0.4427], ["N", 0.8333, 0.6667, 0.4427], ["N", 0.8333, 0.1667, 0.4427], ["Ga", 0.0, 0.5, 0.3985], ["Ga", 0.1667, 0.8333, 0.3985], ["Ga", 0.0, 0.0, 0.3985], ["Ga", 0.1667, 0.3333, 0.3985], ["Ga", 0.3333, 0.6667, 0.3985], ["Ga", 0.3333, 0.1667, 0.3985], ["Ga", 0.5, 0.5, 0.3985], ["Ga", 0.6667, 0.8333, 0.3985], ["Ga", 0.5, 0.0, 0.3985], ["Ga", 0.6667, 0.3333, 0.3985], ["Ga", 0.8333, 0.6667, 0.3985], ["Ga", 0.8333, 0.1667, 0.3985], ["N", 0.1667, 0.6667, 0.3841], ["N", 0.3333, 1.0, 0.3841], ["N", 0.1667, 0.1667, 0.3841], ["N", 0.3333, 0.5, 0.3841], ["N", 0.5, 0.8333, 0.3841], ["N", 0.5, 0.3333, 0.3841], ["N", 0.6667, 0.6667, 0.3841], ["N", 0.8333, 1.0, 0.3841], ["N", 0.6667, 0.1667, 0.3841], ["N", 0.8333, 0.5, 0.3841], ["N", 0.0, 0.8333, 0.3841], ["N", 1.0, 0.3333, 0.3841], ["H", 0.3333, 1.0, 0.3611], ["H", 0.1667, 0.1667, 0.3611], ["H", 0.3333, 0.5, 0.3611], ["H", 0.5, 0.8333, 0.3611], ["H", 0.6667, 0.6667, 0.3611], ["H", 0.6667, 0.1667, 0.3611], ["H", 0.8333, 0.5, 0.3611], ["H", 0.0, 0.8333, 0.3611], ["H", 1.0, 0.3333, 0.3611], ["Ga", 0.0051, 0.5044, 0.0024], ["Ga", 0.1734, 0.8316, 0.0009], ["Ga", 0.0051, 0.9964, 0.9986], ["Ga", 0.1693, 0.3337, 0.0002], ["Ga", 0.3345, 0.6642, 0.0008], ["Ga", 0.3326, 0.164, 0.9987], ["Ga", 0.4977, 0.4956, 0.999], ["Ga", 0.6653, 0.8262, 1.0], ["Ga", 0.5028, 0.0049, 0.0013], ["Ga", 0.6778, 0.3369, 0.9974], ["Ga", 0.8291, 0.6642, 0.9993], ["Ga", 0.833, 0.163, 0.999], ["N", 0.1723, 0.6682, 0.0163], ["N", 0.3352, 0.0024, 0.0152], ["N", 0.1678, 0.1662, 0.0142], ["N", 0.3354, 0.499, 0.015], ["N", 0.5025, 0.8349, 0.0138], ["N", 0.5047, 0.3302, 0.0119], ["N", 0.6631, 0.6609, 0.0148], ["N", 0.8352, 0.9964, 0.0134], ["N", 0.6715, 0.1697, 0.0142], ["N", 0.8358, 0.5015, 0.0146], ["N", 0.0018, 0.8279, 0.0136], ["N", 0.9997, 0.3313, 0.0134], ["Ga", 0.1678, 0.6675, 0.0594], ["Ga", 0.3335, 0.0008, 0.0588], ["Ga", 0.1667, 0.1664, 0.0582], ["Ga", 0.3339, 0.5, 0.0587], ["Ga", 0.5005, 0.8335, 0.0583], ["Ga", 0.5009, 0.3327, 0.0573], ["Ga", 0.666, 0.6656, 0.0585], ["Ga", 0.8339, 0.9995, 0.0578], ["Ga", 0.6678, 0.1679, 0.0583], ["Ga", 0.8329, 0.5002, 0.0584], ["Ga", 0.9999, 0.8323, 0.058], ["Ga", 0.9998, 0.3325, 0.0582], ["N", 0.0, 0.5, 0.073], ["N", 0.1667, 0.8333, 0.073], ["N", 0.0, 0.0, 0.073], ["N", 0.1667, 0.3333, 0.073], ["N", 0.3333, 0.6667, 0.073], ["N", 0.3333, 0.1667, 0.073], ["N", 0.5, 0.5, 0.073], ["N", 0.6667, 0.8333, 0.073], ["N", 0.5, 0.0, 0.073], ["N", 0.6667, 0.3333, 0.073], ["N", 0.8333, 0.6667, 0.073], ["N", 0.8333, 0.1667, 0.073], ["Ga", 0.0, 0.5, 0.1172], ["Ga", 0.1667, 0.8333, 0.1172], ["Ga", 0.0, 0.0, 0.1172], ["Ga", 0.1667, 0.3333, 0.1172], ["Ga", 0.3333, 0.6667, 0.1172], ["Ga", 0.3333, 0.1667, 0.1172], ["Ga", 0.5, 0.5, 0.1172], ["Ga", 0.6667, 0.8333, 0.1172], ["Ga", 0.5, 0.0, 0.1172], ["Ga", 0.6667, 0.3333, 0.1172], ["Ga", 0.8333, 0.6667, 0.1172], ["Ga", 0.8333, 0.1667, 0.1172], ["N", 0.1667, 0.6667, 0.1316], ["N", 0.3333, 1.0, 0.1316], ["N", 0.1667, 0.1667, 0.1316], ["N", 0.3333, 0.5, 0.1316], ["N", 0.5, 0.8333, 0.1316], ["N", 0.5, 0.3333, 0.1316], ["N", 0.6667, 0.6667, 0.1316], ["N", 0.8333, 1.0, 0.1316], ["N", 0.6667, 0.1667, 0.1316], ["N", 0.8333, 0.5, 0.1316], ["N", 0.0, 0.8333, 0.1316], ["N", 1.0, 0.3333, 0.1316], ["Ga", 0.1667, 0.6667, 0.1757], ["Ga", 0.3333, 1.0, 0.1757], ["Ga", 0.1667, 0.1667, 0.1757], ["Ga", 0.3333, 0.5, 0.1757], ["Ga", 0.5, 0.8333, 0.1757], ["Ga", 0.5, 0.3333, 0.1757], ["Ga", 0.6667, 0.6667, 0.1757], ["Ga", 0.8333, 1.0, 0.1757], ["Ga", 0.6667, 0.1667, 0.1757], ["Ga", 0.8333, 0.5, 0.1757], ["Ga", 0.0, 0.8333, 0.1757], ["Ga", 1.0, 0.3333, 0.1757], ["N", 0.0, 0.5, 0.1902], ["N", 0.1667, 0.8333, 0.1902], ["N", 0.0, 0.0, 0.1902], ["N", 0.1667, 0.3333, 0.1902], ["N", 0.3333, 0.6667, 0.1902], ["N", 0.3333, 0.1667, 0.1902], ["N", 0.5, 0.5, 0.1902], ["N", 0.6667, 0.8333, 0.1902], ["N", 0.5, 0.0, 0.1902], ["N", 0.6667, 0.3333, 0.1902], ["N", 0.8333, 0.6667, 0.1902], ["N", 0.8333, 0.1667, 0.1902], ["Ga", 0.0, 0.5, 0.2343], ["Ga", 0.1667, 0.8333, 0.2343], ["Ga", 0.0, 0.0, 0.2343], ["Ga", 0.1667, 0.3333, 0.2343], ["Ga", 0.3333, 0.6667, 0.2343], ["Ga", 0.3333, 0.1667, 0.2343], ["Ga", 0.5, 0.5, 0.2343], ["Ga", 0.6667, 0.8333, 0.2343], ["Ga", 0.5, 0.0, 0.2343], ["Ga", 0.6667, 0.3333, 0.2343], ["Ga", 0.8333, 0.6667, 0.2343], ["Ga", 0.8333, 0.1667, 0.2343], ["N", 0.1667, 0.6667, 0.2488], ["N", 0.3333, 1.0, 0.2488], ["N", 0.1667, 0.1667, 0.2488], ["N", 0.3333, 0.5, 0.2488], ["N", 0.5, 0.8333, 0.2488], ["N", 0.5, 0.3333, 0.2488], ["N", 0.6667, 0.6667, 0.2488], ["N", 0.8333, 1.0, 0.2488], ["N", 0.6667, 0.1667, 0.2488], ["N", 0.8333, 0.5, 0.2488], ["N", 0.0, 0.8333, 0.2488], ["N", 1.0, 0.3333, 0.2488], ["H", 0.3333, 1.0, 0.2718], ["H", 0.1667, 0.1667, 0.2718], ["H", 0.3333, 0.5, 0.2718], ["H", 0.5, 0.8333, 0.2718], ["H", 0.6667, 0.6667, 0.2718], ["H", 0.6667, 0.1667, 0.2718], ["H", 0.8333, 0.5, 0.2718], ["H", 0.0, 0.8333, 0.2718], ["H", 1.0, 0.3333, 0.2718], ["O", 0.2759, 0.6198, 0.6727], ["Ta", 0.9331, 0.7821, 0.8726], ["O", 0.6849, 0.8569, 0.6725], ["Hf", 0.6659, 0.7149, 0.6999], ["O", 0.7156, 0.3269, 0.7338], ["Hf", 0.3404, 0.5019, 0.7006], ["O", 0.679, 0.0342, 0.8554], ["O", 0.1783, 0.1179, 0.9024], ["O", 0.478, 0.7711, 0.7887], ["O", 0.0293, 0.5396, 0.9617], ["O", 0.9811, 0.5764, 0.7292], ["O", 0.7856, 0.8042, 0.9019], ["Ta", 0.1943, 0.2679, 0.7639], ["O", 0.5315, 0.7023, 0.9056], ["O", 0.0542, 0.1371, 0.7363], ["O", 0.9593, 0.2777, 0.8442], ["Ta", 0.2572, 0.7546, 0.869], ["Ta", 0.1496, 0.64, 0.7019], ["O", 0.732, 0.5228, 0.9017], ["O", 0.7984, 0.8907, 0.735], ["O", 0.3239, 0.6652, 0.9594], ["O", 0.5495, 0.3391, 0.7904], ["N", 0.0035, 0.9754, 0.9561], ["O", 0.1788, 0.5166, 0.7249], ["O", 0.2827, 0.4142, 0.795], ["O", 0.3071, 0.8071, 0.718], ["O", 0.0025, 0.7631, 0.9129], ["O", 0.5525, 0.0887, 0.8105], ["Hf", 0.1405, 0.4857, 0.9302], ["O", 0.6557, 0.8012, 0.8435], ["O", 0.7634, 0.6311, 0.7286], ["N", 0.7923, 0.2491, 0.7882], ["O", 0.8911, 0.2417, 0.7291], ["O", 0.4757, 0.4758, 0.9572], ["O", 0.4347, 0.2326, 0.8553], ["Hf", 0.8401, 0.0715, 0.7625], ["O", 0.7058, 0.2482, 0.8856], ["O", 0.1951, 0.2798, 0.8424], ["O", 0.3098, 0.1341, 0.6748], ["O", 0.5025, 0.0342, 0.6793], ["O", 0.0256, 0.2615, 0.7801], ["Hf", 0.3807, 0.8396, 0.9348], ["Ta", 0.9201, 0.3965, 0.7634], ["O", 0.7404, 0.9755, 0.8018], ["O", 0.3184, 0.365, 0.7336], ["O", 0.9847, 0.5297, 0.6741], ["O", 0.2895, 0.8997, 0.9021], ["Ta", 0.7022, 0.5182, 0.8094], ["O", 0.59, 0.9602, 0.9144], ["Hf", 0.8948, 0.7941, 0.755], ["Ta", 0.6505, 0.8694, 0.8834], ["Hf", 0.5912, 0.188, 0.7702], ["O", 0.4881, 0.6863, 0.7236], ["O", 0.1855, 0.3553, 0.9587], ["Ta", 0.8224, 0.863, 0.8173], ["O", 0.2966, 0.1515, 0.9569], ["O", 0.2574, 0.1601, 0.7863], ["O", 0.1635, 0.3416, 0.9033], ["Hf", 0.6228, 0.6102, 0.9268], ["O", 0.3176, 0.8582, 0.8302], ["N", 0.7534, 0.7026, 0.7903], ["N", 0.6257, 0.0319, 0.7435], ["O", 0.787, 0.6255, 0.9584], ["Hf", 0.8112, 0.511, 0.7011], ["N", 0.1896, 0.5798, 0.8437], ["O", 0.7164, 0.3924, 0.8421], ["N", 0.5099, 0.5387, 0.6772], ["O", 0.5052, 0.0225, 0.9597], ["O", 0.4002, 0.0828, 0.7427], ["Hf", 0.4588, 0.8262, 0.7484], ["O", 0.5112, 0.2164, 0.9163], ["Hf", 0.1583, 0.9626, 0.9321], ["O", 0.6941, 0.331, 0.6761], ["O", 0.7353, 0.3459, 0.9561], ["Hf", 0.0043, 0.1752, 0.6952], ["Hf", 0.8368, 0.9722, 0.9391], ["O", 0.2565, 0.6571, 0.906], ["Hf", 0.8835, 0.5406, 0.9324], ["N", 0.0808, 0.5102, 0.7892], ["Hf", 0.6591, 0.1662, 0.9292], ["Hf", 0.3047, 0.9909, 0.6999], ["Hf", 0.3066, 0.307, 0.9294], ["Hf", 0.1457, 0.7062, 0.8067], ["O", 0.4544, 0.813, 0.8662], ["O", 0.6744, 0.8031, 0.9583], ["O", 0.8375, 0.5053, 0.7837], ["Ta", 0.5827, 0.3362, 0.8825], ["O", 0.8311, 0.1646, 0.674], ["O", 0.9687, 0.4489, 0.9089], ["O", 0.538, 0.4978, 0.8307], ["O", 0.8091, 0.1294, 0.9569], ["O", 0.8618, 0.0585, 0.8972], ["O", 0.1741, 0.8184, 0.6745], ["Hf", 0.0558, 0.1679, 0.8754], ["Hf", 0.7528, 0.2234, 0.8384], ["O", 0.9482, 0.9722, 0.784], ["O", 0.2854, 0.8275, 0.7738], ["Hf", 0.3818, 0.3158, 0.8217], ["O", 0.9952, 0.0248, 0.6731], ["N", 0.9686, 0.9507, 0.853], ["Ta", 0.1279, 0.4143, 0.8212], ["O", 0.1685, 0.3334, 0.6752], ["O", 0.8093, 0.6709, 0.8431], ["O", 0.0792, 0.7484, 0.855], ["O", 0.1164, 0.914, 0.7319], ["Hf", 0.2223, 0.9682, 0.7687], ["O", 0.4732, 0.4236, 0.9014], ["Hf", 0.5278, 0.8986, 0.8232], ["O", 0.2207, 0.8554, 0.9596], ["O", 0.8054, 0.654, 0.6735], ["O", 0.0506, 0.8056, 0.7892], ["Hf", 0.6889, 0.1652, 0.7033]]}, "definitions": "The barrier for holes is the channel's valence edge less the insulator's, and that for electrons is the insulator's conduction edge less the channel's. By our own rule, the glass's valence edge passes over one filled level for every 20 anions, which in oxides usually puts it 0.2 to 0.7 eV under the highest, and with nitrogen can put it further. Its conduction edge passes over up to as many empty levels that are spread over fewer than ten atoms.", "run_times": ["r²SCAN and HSE06 on the channel's crystal (4 atoms): 11 s on 16 vCPUs (Intel Xeon).", "melt, quench and vibrations of the glass with PET-MAD, 6 runs (101 atoms): 1,751 to 3,455 s each on 4 vCPUs (AMD EPYC).", "r²SCAN relaxation of the glass in the DFT code, 6 runs (101 atoms): 184 to 347 s each on 16 vCPUs (Intel Xeon).", "levels of the glass in the DFT code, once with HSE06 and twice with dielectric-dependent PBE0, 6 runs (101 atoms): 477 to 1,176 s each on 16 vCPUs (Intel Xeon).", "melt and quench of the insulator on the channel with PET-MAD, 10 runs (280 atoms): 1,127 to 1,305 s each on 16 vCPUs (AMD EPYC).", "r²SCAN relaxation of the stack in the DFT code, 10 runs (370 atoms): 447 to 1,596 s each on 16 vCPUs (Intel Xeon)."]}